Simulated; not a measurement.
{"formula": "CuCdGaS3", "space_group": "Cm", "property": "point defect", "of": {"defect": "N on S's site", "site": ["S", "2a", 0.1497, 0, 0.87]}, "method": {"name": "r²SCAN supercell at one k-point, searched from several starting structures in PBEsol, corrected for its size, and set against HSE06's band edges", "program": "VASP 6.6.1, with our DFT code for the band edges and the permittivity, and pydefect 0.10.1 for the correction", "known_error": "Twenty-four acceptors' levels were 0.26 eV from measured ones on average, and mostly too deep, and localised holes were up to 0.8 eV too deep; formation energies were 0.5 eV off for Schottky and Frenkel pairs, nearly all in halides, and a like calculation of neutral oxygen vacancies was 0.8 eV off."}, "notes": ["N₂ is taken as no richer than at 1000 K and 1 bar, and all else is at 0 K.", "Only the nearest neighbours are listed, so longer bonds may be left out.", "The remaining notes are on the crystal's structure and ground state.", "r²SCAN puts Cu's and Ag's filled d levels too high, so such a compound's gap is typically 0.6 to 1.1 eV too narrow, and can close."], "caution": "Some of these results are doubtful; see the notes after them.", "values": {"host_band_gap_eV": 1.42, "stable_charges": [0, -1], "further_charges_may_be_stable": true, "transition_levels": [{"charges": "0/-1", "above_valence_band_eV": 0.17, "below_conduction_band_eV": 1.25}], "formation_energy_with_fermi_level_at_valence_band_top_eV": {"0": 2.35, "-1": 2.52}, "formation_energy_with_fermi_level_in_mid_gap_eV": 1.81, "growth_for_these_energies": {"favours_the_defect": "most", "chemical_potentials_from_elements_at_0_K_eV": {"N": -1.03, "S": -1.25}, "in_equilibrium_with": ["the phases into which the crystal would decompose, in its place", "N₂ gas at 1000 K and 1 bar", "solid CuGaS₂ from the Materials Project", "solid Cu₃Ga from the Materials Project", "solid GaS from the Materials Project"]}, "unpaired_electrons": {"0": 1, "-1": 0}}, "structure": {"cell": {"a": 12.859, "b": 3.847, "c": 5.548, "beta": 115.39}, "sites": [["Cu", "2a", 0, 0, 0], ["Cd", "2a", 0.3315, 0, 0.3166], ["Ga", "2a", 0.6579, 0, 0.6318], ["S", "2a", 0.1497, 0, 0.87], ["S", "2a", 0.5075, 0, 0.2279], ["S", "2a", 0.8307, 0, 0.6121]], "relaxed_in": "r²SCAN", "starting_structure": "a calculated one, made by putting other elements into a structure from the Materials Project or the Crystallography Open Database and relaxing it with the learned potential PET-OMat"}, "ground_state": {"method": "r²SCAN", "program": "our DFT code", "energy_above_hull_meV_per_atom": 28, "magnetic_order": "none"}, "notes_on_the_results": {"notes": ["Charges from +1 to −1 were calculated, in a supercell of 48 atoms whose images lie 9.5 Å apart. There, at one mean-value k-point, away from Γ, VASP relaxed eleven defect structures with PBEsol, and then, with r²SCAN, the best at each charge that the defect held. A relaxation stops, often at its first step in the second functional, once it is predicted to gain under 4 meV more in the first or 8 meV in the second, and that gain is counted. One that runs out of steps may have up to 50 meV left. The size correction (after Kumagai and Oba) uses a static permittivity of 9.8 to 11.1 by axis. Of three sites it is on the one that is lowest at a charge of −1, by 0.28 and 0.53 eV in PBEsol. Its other charges were started only there, and on another site its levels may differ.", "Aligned by the mean electrostatic potential, HSE06's valence-band top lies 0.68 eV below r²SCAN's, and its conduction-band bottom 0.16 eV above r²SCAN's, whose gap is 0.57 eV with the supercell's settings. Unless it is said below, a deep level stays put while those edges move, so its depth changes by that edge's shift.", "At the level (0/−1) the hole is localised on and around one Cu (one with 1 N and 3 S neighbours). Its energy is taken from the orbital that it empties, in the distorted cell with that orbital filled, since r²SCAN would spread it out, and moves with the valence-band top from r²SCAN to HSE06. In our tests holes that spread this far over their neighbours came out 0.2 to 0.3 eV too deep in a cell of the usual size. So this acceptor may really be shallow. It isn't known whether the defect can turn positive, since no starting structure put a second hole into the first one's distortion.", "At a charge of −1, it has 2 Ga at 1.95 Å, 1 Cu at 2.01 Å and 1 Cd at 2.24 Å, where S had 1 Cu at 2.33 Å, 2 Ga at 2.36 Å and 1 Cd at 2.58 Å. At a charge of 0 the defect has the localised hole. 32% of its orbital is on one Cu, with 40% in all on three more Cu, up to 5.3 Å away. The first Cu's bond to N, of 2.01 Å, lengthens by 0.05 Å, and its 3 bonds to S, of 2.37 to 2.42 Å, change by between −0.04 and +0.05 Å.", "These energies put the crystal 28 meV per atom above its competing phases of other formulas, which is within the functional's error, so it is taken as level with them, which narrows the chemical potentials' range or fixes them.", "The following capture's numbers are only for information, and aren't settled, since the carrier is loosely trapped, and in GaN such a one's emission came out 0.8 eV too low. At a charge of 0 the defect can capture an electron from the conduction-band bottom, which frees 1.25 eV. The atoms then move, by 1.3 amu^½ Å in mass-weighted distance, and give 0.12 eV to phonons, so the emission peaks at 1.13 eV. Of that relaxation, 0.08 eV is the correction for the cell's size, mostly for the ions' polarisation beyond it. The motion and its forces are only those within the cell. They relax too little within the cell for the phonons' energy to be told from noise, but by a classical estimate the band is 0.18 eV wide at half its height at 300 K. As it came, that energy is 26 meV, for a Huang–Rhys factor of 4.6, which is only for information. The two states' parabolas cross 2.7 eV up, which is the classical barrier to capture without light. Any error in HSE06's gap passes into these energies.", "With the Fermi level at the valence-band top, the formation energy is 4.32 eV at a charge of +1. By these runs that charge is never stable, and in a larger cell the defect may not keep it."]}, "run_times": {"this_property": ["Our DFT code, r²SCAN single point (6 atoms, 64 k-points): 9 s on 4 vCPUs (AMD EPYC).", "Our DFT code, HSE06 single point with band energies (6 atoms, 135 k-points, bands at 1 k-point): 70 s on 16 vCPUs (AMD EPYC).", "Our DFT code, r²SCAN single point with band energies (6 atoms, 144 k-points, bands at 4 k-points): 10 s on 4 vCPUs (AMD EPYC).", "Our DFT code, r²SCAN DFPT Γ-point phonons, permittivity and Born charges with their ground state (6 atoms, 320 k-points, further k-points of its own for the field's response): 63 s on 16 vCPUs (AMD EPYC).", "pydefect, finite-size charge corrections, 13 runs: 2 to 4 s each on 4 vCPUs, summing to 28 s.", "Its runs, timed or not, include those on the perfect crystal, and any on an element, but not those behind its hull of competing phases."]}}